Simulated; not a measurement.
{"material": "amorphous SiO₂/largely crystalline HfO₂ with an oxide layer of 75% Ba and 25% Eu", "family": "dipole layers between amorphous silica and largely crystalline hafnia", "design": {"dopant": "Eu", "codopant": "Ba", "share": 75}, "added_cations_1e14_per_cm2": {"Ba": 5.44, "Eu": 1.81}, "method": "Learned potentials made this structure. NEP89 quenched the two films, and PET-MAD relaxed them, and then, with every mass set to 25 u, melted the middle of the stack at 5000 K, held it at 3200 K for 4.5 ps, cooled it to 1400 K in 9 ps and then to 100 K, and relaxed it. r²SCAN in VASP at 420 eV (PAW, Γ point, dipole correction) then relaxed it for up to 12 steps, towards 0.12 eV/Å. Atoms tagged 0 stayed where the potentials put them, and those tagged 2 moved as one body. A threshold shift is the vacuum step of a blank, which is the same stack with a layer of HfO₂, less this stack's. The learned potential is poor for open 4f shells, so it melted Y in place of Eu, and only the DFT relaxation tells the two apart. There Eu is trivalent, with its 4f electrons held in the core, so their levels are left out of the gap. Our DFT code has no PAW file of Eu, Gd or Yb with 4f in the core, so VASP calculated these cells. The undoped ones are our DFT code's.", "check_against_measurements": "This method missed its check: for six elements, differences between mean shifts were 0.32 V off, where 0.25 was allowed and predicting no change gives 0.44. That supports a large change's direction, and not its size. The other quantities are unchecked. No measured shift was compared for Ba. No measured shift was compared for Eu.", "limits": "There is no silicon channel, gate metal or fixed charge, and the layer was put at the interface by hand. The potentials have no explicit long-range electrostatics. PET-MAD's energies favour large dipoles more than r²SCAN's do, so it probably exaggerates differences between layers. The slab's free faces can set its gap. The melt's height is fixed by an assumed volume for each oxide, which the added thickness mostly repeats.", "note": "This is one small glass. Its step scatters from glass to glass by 0.6 to 1.2 V, depending on the layer, so only the mean of many is a prediction. A state's shares are of its weight inside VASP's PAW spheres, and another division would give other shares.", "zero_of_the_shifts": "The blank only adds HfO₂ to HfO₂, which should shift nothing, yet its vacuum step lies 0.26 ± 0.05 V from that of the stack with no layer, for an unknown cause. So the zero of these shifts is unsure by about that much, and those from the blank were mostly more negative than the measured ones.", "threshold_shift_of_all_cells_V": {"mean": -1.198, "standard_error": 0.086, "cells": 127, "mean_from_the_stack_with_no_layer": -0.934}, "r2SCAN": {"vacuum_step_hafnia_less_silica_eV": -1.454, "slab_gap_eV": 3.712, "highest_filled_state_shares": {"O": 0.94, "Si": 0.01, "Hf": 0.01, "Ba": 0.01, "Eu": 0.04}, "lowest_empty_state_shares": {"O": 0.15, "Si": 0.0, "Hf": 0.85, "Ba": 0.0, "Eu": 0.0}, "threshold_shift_V": 0.071, "largest_force_left_eV_per_angstrom": 0.092, "dopants": {"Ba": {"effective_coordination_number": 5.86, "oxygen_bond_angstrom": 2.756, "share_of_its_oxygens_on_Si": 0.33, "share_of_its_oxygens_on_Hf": 0.7}, "Eu": {"effective_coordination_number": 5.35, "oxygen_bond_angstrom": 2.309, "share_of_its_oxygens_on_Si": 0.55, "share_of_its_oxygens_on_Hf": 0.45}}, "Si_O_Si_bridges": 45, "oxygens_on_one_Si": 7, "O_O_bonds": 0}, "structure_from_the_learned_potentials": {"cell_angstrom": [10.5, 10.5, 30.0], "elements": "O O O O O O O O Si O Si O O O Si O Si O O Si O Si O O Si Si Si O O O Si O O O Si O Si O O O Si O O O O O O O O Si Si Si Si O Si O O O O Si O O Si O Si O Si O O O Si Si Hf O O Hf Hf O O O O Hf O O O O O Hf O Hf O O O O Hf O O Hf O Hf O Hf O O O O O O Hf O O O O Hf Hf Hf O Hf O O Hf O O O Hf O Hf O O O Hf Hf O O Hf O Hf O O O Hf O Hf O O Ba Ba Ba Eu O Eu O Ba Ba O O O O O Ba O", "tags": "00101010110110110010100000011110010101010110100010100010111100111010101121212222121221211112112121121212221122221211212211212212212211211112121111111111111111111", "positions_angstrom": [[5.346, 7.885, 5.702], [6.791, 5.822, 6.102], [6.105, 0.259, 10.283], [0.037, 2.566, 6.918], [6.848, 6.235, 12.145], [3.437, 4.273, 8.337], [7.854, 3.821, 12.22], [1.665, 0.792, 5.95], [3.74, 8.812, 11.524], [8.12, 1.773, 10.599], [1.586, 2.216, 6.712], [7.128, 4.804, 9.964], [9.831, 5.176, 9.947], [2.336, 8.826, 7.448], [7.658, 0.453, 9.774], [0.754, 3.874, 13.368], [7.77, 0.373, 6.55], [4.191, 5.452, 6.078], [5.168, 4.348, 11.921], [1.474, 7.513, 7.924], [5.178, 1.803, 12.254], [8.383, 5.905, 6.372], [7.542, 0.557, 8.146], [5.347, 9.317, 7.898], [9.937, 8.491, 6.162], [5.214, 8.133, 9.013], [2.143, 9.734, 6.087], [8.725, 1.69, 13.279], [5.13, 8.256, 12.29], [3.916, 8.235, 9.986], [9.225, 8.936, 11.553], [5.153, 6.782, 8.097], [8.458, 3.424, 8.237], [10.288, 2.892, 11.403], [2.932, 2.97, 9.152], [3.726, 10.422, 11.3], [5.375, 6.476, 6.5], [7.796, 8.561, 12.312], [8.534, 5.994, 7.997], [9.863, 7.455, 11.15], [9.028, 3.075, 6.739], [2.76, 3.057, 12.37], [1.818, 3.458, 10.18], [8.937, 9.77, 6.251], [1.164, 5.459, 11.59], [9.098, 7.178, 5.625], [3.725, 9.862, 5.646], [1.899, 6.135, 7.145], [10.185, 9.612, 12.602], [8.52, 4.809, 9.107], [6.551, 7.776, 11.662], [2.922, 4.879, 6.906], [5.168, 9.394, 6.27], [10.449, 7.977, 7.616], [9.128, 1.614, 14.878], [0.84, 8.941, 5.383], [6.474, 7.929, 10.043], [8.269, 0.503, 15.666], [8.707, 9.784, 10.235], [1.227, 3.734, 11.744], [6.382, 10.398, 5.836], [2.355, 1.893, 8.098], [0.356, 6.333, 10.49], [4.189, 2.167, 9.863], [4.361, 3.134, 12.709], [8.192, 1.866, 6.042], [4.802, 1.042, 10.856], [2.261, 3.598, 6.114], [1.386, 7.073, 9.484], [8.988, 4.465, 5.887], [8.818, 2.48, 11.88], [6.703, 4.736, 11.517], [4.009, 2.451, 24.192], [1.376, 4.21, 20.995], [2.72, 4.204, 24.562], [3.709, 8.71, 16.965], [1.343, 4.203, 23.092], [0.221, 9.454, 22.796], [8.001, 5.946, 22.602], [7.996, 9.448, 22.601], [2.8, 6.864, 16.776], [4.006, 9.451, 24.193], [7.686, 9.411, 18.994], [5.474, 5.952, 22.794], [5.16, 7.701, 24.613], [9.268, 5.865, 16.389], [2.747, 9.452, 22.61], [8.038, 4.356, 17.012], [1.028, 2.695, 18.705], [2.216, 3.988, 17.679], [0.928, 5.666, 18.447], [7.965, 7.7, 24.554], [9.244, 1.328, 20.282], [4.3, 3.311, 14.302], [1.343, 7.704, 23.094], [9.291, 7.121, 20.326], [2.715, 0.702, 24.564], [2.068, 9.427, 20.305], [1.489, 7.563, 20.947], [4.011, 5.951, 24.19], [7.106, 5.833, 18.495], [6.594, 4.203, 23.087], [4.021, 10.107, 20.303], [10.406, 7.704, 24.617], [5.162, 4.202, 24.615], [2.717, 7.704, 24.566], [6.6, 4.169, 20.946], [4.028, 4.52, 18.33], [9.254, 9.451, 24.185], [2.751, 5.955, 22.609], [0.224, 2.454, 22.796], [5.47, 9.454, 22.797], [5.257, 9.995, 17.659], [9.256, 2.453, 24.186], [5.628, 9.279, 19.51], [5.22, 5.989, 17.6], [5.157, 0.703, 24.617], [7.624, 2.466, 20.277], [7.964, 0.704, 24.55], [10.404, 0.702, 24.614], [0.456, 5.905, 20.308], [7.456, 2.874, 18.347], [7.967, 4.205, 24.563], [0.047, 9.512, 19.773], [6.587, 0.703, 23.085], [7.998, 2.46, 22.602], [8.823, 9.136, 20.516], [0.226, 5.954, 22.801], [10.408, 4.201, 24.616], [1.507, 0.896, 20.942], [1.341, 0.703, 23.092], [9.256, 5.95, 24.188], [6.792, 7.746, 20.917], [0.022, 8.536, 16.288], [6.59, 7.703, 23.084], [5.272, 7.395, 16.145], [7.634, 5.892, 20.428], [4.84, 7.6, 18.81], [2.36, 9.305, 18.367], [2.749, 2.449, 22.61], [0.737, 6.678, 16.465], [5.471, 2.454, 22.796], [0.307, 2.511, 20.481], [1.497, 4.586, 15.955], [2.573, 8.351, 12.49], [0.397, 0.313, 17.458], [3.556, 6.373, 14.118], [5.505, 1.928, 16.26], [1.119, 9.096, 14.15], [8.748, 3.085, 15.581], [1.967, 2.782, 14.715], [0.253, 1.291, 14.978], [4.031, 2.223, 20.431], [9.496, 5.547, 13.662], [1.034, 6.934, 14.484], [9.28, 4.353, 20.303], [2.884, 9.576, 15.424], [6.265, 4.662, 16.317], [2.88, 2.374, 16.727], [7.763, 8.637, 16.427], [6.479, 0.917, 20.815]]}, "structure_after_r2SCAN": {"cell_angstrom": [10.5, 10.5, 30.0], "elements": "O O O O O O O O Si O Si O O O Si O Si O O Si O Si O O Si Si Si O O O Si O O O Si O Si O O O Si O O O O O O O O Si Si Si Si O Si O O O O Si O O Si O Si O Si O O O Si Si Hf O O Hf Hf O O O O Hf O O O O O Hf O Hf O O O O Hf O O Hf O Hf O Hf O O O O O O Hf O O O O Hf Hf Hf O Hf O O Hf O O O Hf O Hf O O O Hf Hf O O Hf O Hf O O O Hf O Hf O O Ba Ba Ba Eu O Eu O Ba Ba O O O O O Ba O", "tags": "00101010110110110010100000011110010101010110100010100010111100111010101121212222121221211112112121121212221122221211212211212212212211211112121111111111111111111", "positions_angstrom": [[5.346, 7.885, 5.702], [6.791, 5.822, 6.102], [6.152, 0.305, 10.292], [0.037, 2.566, 6.918], [6.938, 6.332, 12.126], [3.437, 4.273, 8.337], [7.912, 3.914, 12.208], [1.665, 0.792, 5.95], [3.799, 8.882, 11.512], [8.163, 1.816, 10.62], [1.586, 2.216, 6.712], [7.13, 4.839, 9.942], [9.817, 5.221, 9.959], [2.336, 8.826, 7.448], [7.697, 0.502, 9.772], [0.829, 3.911, 13.388], [7.77, 0.373, 6.55], [4.191, 5.452, 6.078], [5.228, 4.465, 11.841], [1.474, 7.513, 7.924], [5.249, 1.902, 12.21], [8.383, 5.905, 6.372], [7.542, 0.557, 8.146], [5.347, 9.317, 7.898], [9.937, 8.491, 6.162], [5.214, 8.133, 9.013], [2.143, 9.734, 6.087], [8.801, 1.816, 13.304], [5.196, 8.34, 12.272], [3.932, 8.258, 9.995], [9.284, 9.021, 11.526], [5.153, 6.782, 8.097], [8.458, 3.424, 8.237], [10.333, 2.964, 11.408], [2.932, 2.97, 9.152], [3.775, 10.49, 11.294], [5.375, 6.476, 6.5], [7.844, 8.682, 12.283], [8.534, 5.994, 7.997], [9.903, 7.522, 11.162], [9.028, 3.075, 6.739], [2.865, 3.19, 12.373], [1.851, 3.464, 10.204], [8.937, 9.77, 6.251], [1.172, 5.5, 11.586], [9.098, 7.178, 5.625], [3.725, 9.862, 5.646], [1.899, 6.135, 7.145], [10.239, 9.747, 12.548], [8.52, 4.809, 9.107], [6.615, 7.864, 11.638], [2.922, 4.879, 6.906], [5.168, 9.394, 6.27], [10.449, 7.977, 7.616], [9.293, 1.881, 14.872], [0.84, 8.941, 5.383], [6.501, 7.972, 10.019], [8.407, 0.86, 15.747], [8.762, 9.834, 10.192], [1.278, 3.786, 11.761], [6.382, 10.398, 5.836], [2.355, 1.893, 8.098], [0.356, 6.372, 10.491], [4.217, 2.192, 9.828], [4.471, 3.257, 12.658], [8.192, 1.866, 6.042], [4.853, 1.105, 10.841], [2.261, 3.598, 6.114], [1.396, 7.09, 9.483], [8.988, 4.465, 5.887], [8.862, 2.566, 11.881], [6.772, 4.834, 11.505], [4.496, 2.897, 24.058], [1.829, 4.642, 20.871], [3.206, 4.65, 24.428], [3.994, 9.099, 16.806], [1.83, 4.649, 22.959], [0.708, 9.899, 22.662], [8.488, 6.392, 22.468], [8.482, 9.894, 22.467], [3.036, 7.31, 16.617], [4.492, 9.897, 24.059], [8.098, 9.828, 18.863], [5.961, 6.398, 22.661], [5.646, 8.147, 24.48], [9.588, 6.145, 16.354], [3.234, 9.897, 22.476], [8.321, 4.697, 16.946], [1.289, 3.132, 18.553], [2.574, 4.37, 17.599], [1.326, 6.075, 18.36], [8.452, 8.146, 24.42], [9.696, 1.777, 20.156], [4.509, 3.481, 14.245], [1.829, 8.15, 22.96], [9.744, 7.535, 20.183], [3.201, 1.147, 24.43], [2.501, 9.868, 20.186], [1.956, 7.996, 20.825], [4.498, 6.397, 24.056], [7.483, 6.208, 18.4], [7.081, 4.648, 22.954], [4.465, 10.53, 20.137], [10.893, 8.15, 24.484], [5.648, 4.648, 24.481], [3.204, 8.15, 24.432], [7.071, 4.602, 20.846], [4.365, 4.951, 18.26], [9.741, 9.897, 24.051], [3.238, 6.401, 22.475], [0.71, 2.899, 22.662], [5.957, 9.899, 22.664], [5.63, 10.29, 17.498], [9.742, 2.898, 24.052], [6.032, 9.642, 19.351], [5.58, 6.372, 17.545], [5.644, 1.148, 24.483], [8.076, 2.882, 20.205], [8.451, 1.15, 24.416], [10.891, 1.148, 24.48], [0.908, 6.348, 20.218], [7.815, 3.256, 18.292], [8.454, 4.65, 24.429], [0.454, 9.921, 19.761], [7.074, 1.149, 22.951], [8.484, 2.906, 22.468], [9.201, 9.51, 20.405], [0.713, 6.4, 22.667], [10.895, 4.646, 24.482], [1.97, 1.347, 20.802], [1.827, 1.149, 22.958], [9.742, 6.396, 24.054], [7.277, 8.172, 20.794], [0.278, 8.866, 16.27], [7.076, 8.149, 22.95], [5.538, 7.739, 16.074], [8.113, 6.292, 20.303], [5.218, 7.959, 18.757], [2.726, 9.745, 18.254], [3.236, 2.895, 22.477], [0.987, 7.02, 16.412], [5.958, 2.899, 22.663], [0.746, 2.952, 20.372], [1.895, 4.903, 15.854], [2.638, 8.423, 12.477], [0.565, 0.65, 17.498], [3.68, 6.513, 14.108], [5.863, 2.223, 16.176], [1.28, 9.401, 14.113], [8.987, 3.408, 15.494], [2.213, 2.912, 14.742], [0.394, 1.467, 14.97], [4.505, 2.657, 20.267], [9.681, 5.689, 13.663], [1.165, 7.183, 14.443], [9.721, 4.804, 20.213], [3.176, 10.01, 15.298], [6.569, 5.025, 16.245], [3.261, 2.717, 16.784], [8.004, 8.955, 16.293], [6.946, 1.343, 20.733]]}, "run_times": ["melt and quench of 2 cells with the learned potential PET-MAD, 64 runs (161 atoms): 1,944 to 5,264 s each on 4 vCPUs (AMD EPYC, Intel Xeon).", "r²SCAN relaxation in VASP, 128 runs (161 atoms): 1,142 to 6,429 s each on 16 vCPUs (AMD EPYC, Intel Xeon).", "HSE06 single point in VASP, 4 runs (161 atoms): 1,401 to 2,580 s each on 16 vCPUs (AMD EPYC)."]}